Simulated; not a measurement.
{"formula": "Li4Pa3NpTe8", "space_group": "R-3m", "property": "Bader charges", "method": {"name": "r²SCAN+rVV10, with Bader's analysis of the density", "program": "our DFT code", "known_error": "In our tests on over 100 crystals, our DFT code's and VASP's mean charges of an element differed by 0.01 e in the median, and by about 0.3 e at most, in perchlorates, where our DFT code's match a calculation with all the electrons."}, "notes": ["A Bader charge is not an oxidation state: in a salt it's usually smaller, and in an alloy it also counts how the atoms share the space.", "Our own script averages the atoms' charges, and gives any maximum of the density on a bond between two like atoms of a non-metal or metalloid to those atoms.", "The values leave out spin–orbit coupling.", "The remaining notes are on the crystal's structure and ground state.", "Few compounds of Pa have been made, so a missing competing phase is likelier than usual.", "A partly filled 5f shell has several states in r²SCAN, and a calculation can end in one that is up to 0.1 eV per atom above the lowest, with another gap and another ranking of the magnetic orders.", "The ground state's moments on protactinium and neptunium are the spins alone, without the orbital moments that spin–orbit coupling brings. The real moments on protactinium and neptunium, and their order, may be quite different, or they may vanish.", "With spin–orbit coupling a gap in r²SCAN+rVV10 is usually too narrow, so it needn't be nearer the real one than the gap without.", "r²SCAN+rVV10 can choose the wrong magnetic order, or give one to a crystal that really has none."], "caution": "The crystal's structure or ground state is in some doubt; see the notes after the results.", "structure": {"cell": {"a": 8.605, "c": 21.553}, "sites": [["Li", "3a", 0, 0, 0], ["Li", "9e", 0.5, 0, 0], ["Pa", "9d", 0.5, 0, 0.5], ["Np", "3b", 0, 0, 0.5], ["Te", "6c", 0, 0, 0.2552], ["Te", "18h", 0.1664, 0.8336, 0.0786]], "relaxed_in": "r²SCAN+rVV10", "starting_structure": "a calculated one from the Alexandria database"}, "values": {"mean_charges_e": {"Li": 0.9, "Pa": 1.69, "Np": 1.6, "Te": -1.28}, "mean_basin_volumes_Å3": {"Li": 4.2, "Pa": 24.4, "Np": 23.3, "Te": 43.4}}, "ground_state": {"method": "r²SCAN+rVV10", "program": "our DFT code", "energy_above_hull_meV_per_atom": 29, "magnetic_order": "antiferromagnetic"}, "notes_on_the_results": {"notes": ["The remaining notes are on the crystal's structure and ground state.", "In r²SCAN+rVV10, a gap as narrow as this crystal's is often half the real one, or less."]}, "run_times": {"this_property": ["Our DFT code, r²SCAN+rVV10 single point with Bader charges (32 atoms, 256 k-points, spin-polarised): 11 min on 16 vCPUs (Intel Xeon)."]}}